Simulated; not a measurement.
{"material": "amorphous SiO₂/largely crystalline HfO₂ with an oxide layer of 75% La and 25% Li", "family": "dipole layers between amorphous silica and largely crystalline hafnia", "design": {"dopant": "La", "codopant": "Li", "share": 25}, "added_cations_1e14_per_cm2": {"La": 5.44, "Li": 1.81}, "method": "Learned potentials made this structure. NEP89 quenched the two films, and PET-MAD relaxed them, and then, with every mass set to 25 u, melted the middle of the stack at 5000 K, held it at 3200 K for 4.5 ps, cooled it to 1400 K in 9 ps and then to 100 K, and relaxed it. r²SCAN at 500 eV (PAW, Γ point, dipole correction) then relaxed it for up to 12 steps, towards 0.12 eV/Å. Atoms tagged 0 stayed where the potentials put them, and those tagged 2 moved as one body. The undoped stacks' and crystalline oxides' values were calculated beforehand in the DFT code, with the same PAW files. A threshold shift is the vacuum step of a blank, which is the same stack with a layer of HfO₂, less this stack's.", "check_against_measurements": "This method missed its check: for six elements, differences between mean shifts were 0.32 V off, where 0.25 was allowed and predicting no change gives 0.44. That supports a large change's direction, and not its size. The other quantities are unchecked. No measured shift was compared for Li.", "limits": "There is no silicon channel, gate metal or fixed charge, and the layer was put at the interface by hand. The potentials have no explicit long-range electrostatics. PET-MAD's energies favour large dipoles more than r²SCAN's do, so it probably exaggerates differences between layers. The slab's free faces can set its gap. The melt's height is fixed by an assumed volume for each oxide, which the added thickness mostly repeats.", "note": "This is one small glass. Its step scatters from glass to glass by 0.6 to 1.2 V, depending on the layer, so only the mean of many is a prediction. A state's shares are as the DFT code divides it among the atoms, and another division would give other shares.", "zero_of_the_shifts": "The blank only adds HfO₂ to HfO₂, which should shift nothing, yet its vacuum step lies 0.26 ± 0.05 V from that of the stack with no layer, for an unknown cause. So the zero of these shifts is unsure by about that much, and those from the blank were mostly more negative than the measured ones.", "threshold_shift_of_all_cells_V": {"mean": -0.738, "standard_error": 0.068, "cells": 127, "mean_from_the_stack_with_no_layer": -0.471}, "r2SCAN": {"vacuum_step_hafnia_less_silica_eV": -1.516, "slab_gap_eV": 3.531, "highest_filled_state_shares": {"O": 0.94, "Si": 0.05, "Hf": 0.0, "La": 0.0, "Li": 0.01}, "lowest_empty_state_shares": {"O": 0.39, "Si": 0.0, "Hf": 0.61, "La": 0.0, "Li": 0.0}, "threshold_shift_V": -0.341, "largest_force_left_eV_per_angstrom": 0.11, "dopants": {"La": {"effective_coordination_number": 4.67, "oxygen_bond_angstrom": 2.376, "share_of_its_oxygens_on_Si": 0.5, "share_of_its_oxygens_on_Hf": 0.59}, "Li": {"effective_coordination_number": 3.23, "oxygen_bond_angstrom": 1.998, "share_of_its_oxygens_on_Si": 0.5, "share_of_its_oxygens_on_Hf": 0.5}}, "Si_O_Si_bridges": 42, "oxygens_on_one_Si": 12, "O_O_bonds": 0}, "structure_from_the_learned_potentials": {"cell_angstrom": [10.5, 10.5, 29.0], "elements": "O O Si O Si O O O O O Si Si O O O O O O O Si O O Si O O O O O Si O O O O Si O Si O Si O O Si O O O Si O O O Si O Si Si Si Si Si O O O O O O O O O Si Si Si Si O Si O Si Hf O O O Hf Hf O O O O O O Hf Hf O O O O O O O O O O O O O O O Hf Hf O O Hf Hf O O Hf Hf O O O Hf O O Hf Hf Hf O Hf O O O O O Hf O O Hf Hf O Hf O O O O Hf Hf O O Hf Hf O La O La O O Li O La O O O O Li La O La La", "tags": "000100110111100000111011001101010000010101100100101111111100111110000000112212212121222121111221222222112111122221221122112121122211211112121112111111111111111111", "positions_angstrom": [[3.497, 2.172, 6.257], [4.709, 10.22, 8.584], [0.591, 2.062, 8.619], [7.336, 2.46, 9.427], [2.102, 1.363, 6.267], [1.678, 7.81, 5.159], [0.575, 2.354, 10.189], [3.428, 3.693, 11.228], [9.574, 1.588, 8.275], [8.675, 0.248, 10.354], [7.149, 4.077, 9.732], [10.264, 5.77, 12.102], [5.985, 4.233, 10.873], [1.025, 2.388, 5.602], [9.637, 4.157, 6.35], [4.038, 8.484, 5.811], [7.383, 0.137, 8.226], [5.687, 0.768, 6.417], [4.801, 9.505, 13.123], [4.592, 4.833, 11.44], [10.185, 6.387, 10.538], [10.448, 8.305, 8.892], [4.656, 0.993, 9.606], [8.554, 4.602, 10.158], [1.365, 6.654, 7.54], [8.922, 6.267, 7.97], [8.184, 8.056, 9.948], [2.369, 7.924, 9.838], [2.509, 8.99, 5.917], [9.694, 3.841, 14.907], [2.26, 10.498, 5.392], [3.284, 1.22, 10.474], [4.19, 7.248, 8.188], [8.236, 1.189, 9.094], [9.948, 6.637, 5.624], [6.011, 10.142, 7.558], [7.526, 5.428, 5.93], [3.978, 7.442, 9.787], [5.747, 3.474, 6.332], [5.236, 1.832, 15.46], [4.978, 2.168, 6.871], [8.93, 5.67, 13.12], [0.407, 4.296, 11.86], [4.911, 2.234, 8.514], [9.001, 5.64, 6.478], [9.679, 9.004, 12.017], [5.216, 6.1, 6.292], [1.629, 1.094, 7.815], [0.323, 2.659, 11.792], [0.963, 3.523, 7.979], [5.532, 9.574, 11.708], [9.342, 7.132, 9.316], [3.825, 1.906, 14.62], [3.182, 2.22, 11.791], [8.481, 4.817, 14.525], [4.081, 6.002, 10.43], [4.586, 5.341, 12.947], [1.69, 1.981, 12.403], [6.573, 4.87, 8.384], [2.074, 9.091, 7.47], [2.923, 5.989, 18.328], [5.63, 0.496, 10.83], [9.559, 2.032, 12.466], [4.187, 1.927, 13.019], [8.435, 9.292, 11.022], [6.244, 4.941, 6.778], [4.938, 7.596, 6.82], [1.471, 7.997, 8.465], [6.199, 8.6, 7.092], [1.042, 6.544, 5.94], [1.518, 5.007, 5.657], [0.704, 3.779, 6.376], [10.157, 9.618, 19.624], [1.168, 3.248, 18.848], [6.422, 6.551, 22.026], [9.922, 4.028, 21.836], [6.657, 3.967, 19.693], [8.172, 5.436, 22.318], [8.167, 9.315, 23.772], [8.104, 10.23, 20.108], [6.422, 4.027, 21.834], [8.221, 5.235, 20.179], [2.921, 6.55, 22.027], [0.712, 9.378, 14.31], [4.671, 5.437, 22.318], [1.17, 0.188, 22.304], [8.174, 6.876, 23.838], [8.493, 2.704, 19.548], [9.92, 1.308, 22.018], [2.082, 8.438, 16.586], [7.028, 7.543, 18.532], [3.188, 0.414, 14.908], [4.866, 5.102, 19.995], [4.669, 9.316, 23.776], [4.671, 6.875, 23.841], [9.767, 7.723, 16.892], [6.418, 9.279, 21.822], [4.669, 4.062, 23.787], [9.921, 6.553, 22.016], [4.669, 1.62, 23.832], [9.922, 9.282, 21.82], [6.422, 8.025, 23.408], [5.027, 6.438, 18.022], [4.662, 0.041, 20.166], [2.921, 9.277, 21.822], [8.398, 6.409, 17.568], [10.006, 4.103, 19.71], [2.919, 3.171, 15.034], [3.699, 2.682, 19.448], [1.17, 5.436, 22.317], [9.922, 8.024, 23.403], [1.172, 4.062, 23.789], [1.17, 1.62, 23.835], [4.693, 4.68, 16.663], [2.921, 8.025, 23.409], [2.92, 1.303, 22.016], [9.972, 5.262, 18.032], [6.2, 3.332, 16.468], [9.921, 2.769, 23.416], [6.421, 2.769, 23.414], [6.185, 2.521, 18.4], [1.63, 10.312, 15.981], [8.17, 4.062, 23.79], [1.112, 5.31, 20.308], [2.919, 4.026, 21.833], [4.583, 7.944, 19.324], [0.328, 1.297, 15.669], [4.669, 0.187, 22.302], [1.166, 6.875, 23.838], [6.42, 1.303, 22.02], [7.898, 1.114, 18.312], [2.81, 4.41, 19.631], [8.171, 1.62, 23.836], [3.0, 0.913, 19.439], [0.758, 8.051, 19.245], [6.423, 10.237, 17.92], [4.958, 7.425, 16.308], [1.17, 9.315, 23.774], [1.166, 7.003, 17.487], [8.171, 0.19, 22.303], [1.18, 0.271, 20.201], [6.837, 5.001, 17.876], [6.153, 9.156, 19.58], [2.921, 2.769, 23.412], [9.652, 0.13, 18.027], [9.249, 8.096, 14.494], [7.13, 3.932, 14.68], [3.584, 5.696, 14.939], [7.103, 9.219, 11.943], [1.484, 5.668, 15.97], [2.854, 7.97, 20.238], [8.211, 6.087, 15.562], [1.429, 8.943, 12.296], [4.797, 8.496, 10.677], [0.753, 6.818, 12.856], [7.722, 9.719, 14.933], [7.944, 2.115, 16.586], [10.292, 4.486, 9.728], [8.837, 1.439, 14.54], [2.578, 0.584, 17.599], [5.52, 9.632, 15.516], [0.951, 3.433, 16.396]]}, "structure_after_r2SCAN": {"cell_angstrom": [10.5, 10.5, 29.0], "elements": "O O Si O Si O O O O O Si Si O O O O O O O Si O O Si O O O O O Si O O O O Si O Si O Si O O Si O O O Si O O O Si O Si Si Si Si Si O O O O O O O O O Si Si Si Si O Si O Si Hf O O O Hf Hf O O O O O O Hf Hf O O O O O O O O O O O O O O O Hf Hf O O Hf Hf O O Hf Hf O O O Hf O O Hf Hf Hf O Hf O O O O O Hf O O Hf Hf O Hf O O O O Hf Hf O O Hf Hf O La O La O O Li O La O O O O Li La O La La", "tags": "000100110111100000111011001101010000010101100100101111111100111110000000112212212121222121111221222222112111122221221122112121122211211112121112111111111111111111", "positions_angstrom": [[3.497, 2.172, 6.257], [4.709, 10.22, 8.584], [0.591, 2.062, 8.619], [7.326, 2.449, 9.408], [2.102, 1.363, 6.267], [1.678, 7.81, 5.159], [0.684, 2.358, 10.169], [3.478, 3.707, 11.132], [9.574, 1.588, 8.275], [8.682, 0.242, 10.342], [7.2, 4.067, 9.697], [10.388, 5.86, 12.034], [6.052, 4.233, 10.836], [1.025, 2.388, 5.602], [9.637, 4.157, 6.35], [4.038, 8.484, 5.811], [7.383, 0.137, 8.226], [5.687, 0.768, 6.417], [4.781, 9.48, 13.058], [4.648, 4.834, 11.343], [10.218, 6.397, 10.478], [10.448, 8.305, 8.892], [4.664, 0.993, 9.594], [8.634, 4.552, 10.066], [1.365, 6.654, 7.54], [8.922, 6.267, 7.97], [8.187, 8.05, 9.946], [2.377, 7.94, 9.835], [2.509, 8.99, 5.917], [9.87, 3.833, 14.613], [2.26, 10.498, 5.392], [3.284, 1.205, 10.453], [4.19, 7.248, 8.188], [8.236, 1.189, 9.094], [9.948, 6.637, 5.624], [6.011, 10.142, 7.558], [7.526, 5.428, 5.93], [3.98, 7.444, 9.773], [5.747, 3.474, 6.332], [5.438, 1.855, 15.287], [4.978, 2.168, 6.871], [9.043, 5.788, 13.022], [0.527, 4.383, 11.79], [4.911, 2.234, 8.514], [9.001, 5.64, 6.478], [9.717, 9.028, 11.992], [5.216, 6.1, 6.292], [1.629, 1.094, 7.815], [0.402, 2.755, 11.732], [0.963, 3.523, 7.979], [5.547, 9.567, 11.663], [9.344, 7.143, 9.297], [4.012, 1.97, 14.476], [3.225, 2.252, 11.729], [8.682, 4.88, 14.412], [4.09, 5.988, 10.357], [4.702, 5.396, 12.822], [1.747, 2.078, 12.404], [6.573, 4.87, 8.384], [2.074, 9.091, 7.47], [3.332, 6.132, 18.044], [5.648, 0.493, 10.803], [9.577, 2.132, 12.275], [4.318, 1.953, 12.87], [8.455, 9.287, 11.014], [6.244, 4.941, 6.778], [4.938, 7.596, 6.82], [1.471, 7.997, 8.465], [6.199, 8.6, 7.092], [1.042, 6.544, 5.94], [1.518, 5.007, 5.657], [0.704, 3.779, 6.376], [10.657, 9.664, 19.281], [1.685, 3.224, 18.562], [6.917, 6.642, 21.687], [10.417, 4.119, 21.497], [7.144, 3.968, 19.387], [8.667, 5.527, 21.979], [8.662, 9.406, 23.433], [8.611, 10.308, 19.766], [6.917, 4.118, 21.495], [8.742, 5.327, 19.769], [3.416, 6.642, 21.689], [0.679, 9.607, 14.272], [5.166, 5.528, 21.979], [1.665, 0.279, 21.965], [8.67, 6.967, 23.499], [8.979, 2.748, 19.218], [10.416, 1.399, 21.679], [2.385, 8.498, 16.219], [7.39, 7.52, 18.402], [3.286, 0.528, 14.755], [5.342, 5.194, 19.704], [5.164, 9.407, 23.437], [5.166, 6.966, 23.502], [10.089, 7.804, 16.987], [6.914, 9.37, 21.484], [5.165, 4.153, 23.448], [10.417, 6.644, 21.677], [5.164, 1.711, 23.494], [10.417, 9.373, 21.482], [6.917, 8.117, 23.07], [5.482, 6.49, 17.826], [5.142, 0.155, 19.864], [3.416, 9.368, 21.483], [8.836, 6.353, 17.595], [10.556, 4.069, 19.405], [3.224, 3.308, 14.883], [4.226, 2.771, 19.121], [1.665, 5.527, 21.978], [10.417, 8.115, 23.064], [1.667, 4.153, 23.45], [1.666, 1.711, 23.496], [5.007, 4.667, 16.648], [3.416, 8.116, 23.07], [3.415, 1.394, 21.678], [10.513, 5.233, 17.755], [6.476, 3.318, 16.27], [10.416, 2.86, 23.077], [6.916, 2.86, 23.075], [6.65, 2.475, 18.2], [1.806, 10.433, 15.929], [8.665, 4.153, 23.452], [1.601, 5.347, 19.978], [3.414, 4.118, 21.494], [4.979, 8.072, 19.027], [0.693, 1.512, 15.48], [5.164, 0.278, 21.963], [1.661, 6.966, 23.499], [6.916, 1.394, 21.681], [8.359, 1.136, 17.995], [3.313, 4.483, 19.277], [8.666, 1.711, 23.498], [3.463, 1.027, 19.182], [1.391, 8.174, 19.033], [6.884, 10.254, 17.641], [5.395, 7.43, 16.085], [1.665, 9.406, 23.436], [1.568, 7.091, 17.25], [8.666, 0.281, 21.964], [1.61, 0.385, 19.882], [7.252, 4.975, 17.613], [6.581, 9.213, 19.301], [3.416, 2.86, 23.073], [10.208, 0.186, 17.653], [9.376, 8.106, 14.459], [7.246, 4.163, 14.578], [3.966, 5.789, 14.865], [7.112, 9.216, 11.914], [1.789, 5.839, 15.667], [3.248, 8.056, 19.859], [8.67, 6.079, 15.556], [1.532, 9.061, 12.295], [4.827, 8.488, 10.638], [0.878, 6.923, 12.758], [7.876, 9.733, 14.783], [8.25, 2.113, 16.265], [10.371, 4.549, 9.632], [9.24, 1.29, 14.329], [3.074, 0.489, 17.403], [5.668, 9.698, 15.386], [1.184, 3.641, 16.081]]}, "run_times": ["melt and quench of 2 cells with the learned potential PET-MAD, 64 runs (162 atoms): 2,010 to 5,324 s each on 4 vCPUs (AMD EPYC, Intel Xeon).", "r²SCAN relaxation, 127 runs (162 atoms): 122 to 1,111 s each on 16 vCPUs (AMD EPYC, Intel Xeon).", "HSE06 single point, 4 runs (162 atoms): 418 to 564 s each on 16 vCPUs (AMD EPYC)."]}